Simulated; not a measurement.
{"property": "adsorption energy", "adsorbate": "SiMe3(NMe2)", "adsorbate_name": "(dimethylamino)trimethylsilane", "adsorbate_formula": "C5H15NSi", "surface": "bare monoclinic WO₃(001)", "series": ["Adsorption of trimethylsilyl compounds, Me3SiX, on bare monoclinic WO₃(001), changing the group X", "Adsorption of SiMe3(NMe2) on bare oxides, changing the oxide"], "definition": "The energy of the slab with one adsorbate, less those of the relaxed clean slab and the free adsorbate, so that a negative one means binding. It has no zero-point, thermal or spin–orbit term.", "method": "Plane-wave PAW DFT, with a dipole correction and Gaussian smearing of 0.01 eV, extrapolated to none. r²SCAN+rVV10 relaxed the slabs at a cutoff of 570 eV with a shifted 2×2 mesh. rev-vdW-DF2, RPBE-D3, HSE06-D3 and ωB97M-V are self-consistent single points on those structures, at 510 eV (570 for ωB97M-V). D3 is the dftd3 library's, with zero damping for RPBE and Becke–Johnson damping for HSE06. The free adsorbate is in a box, at Γ, relaxed from a conformer that the learned potential OrbMol chose. The DFT code's cutoffs are the middle of a smooth edge, and its single points have its search for lower electronic states. The slab's runs have no spin, and that with the adsorbate was tested for a magnetic state.", "slab": "The slab was cut from the bulk crystal, with 4 layers of octahedra, of which the lowest 2 are held. Half of the outer W keep their upright O. Its back is bare and relaxed. Its cell has 96 O and 32 W, and one adsorbate on one side, which is 0.92 per nm².", "search": "The learned potential PET-MAD with D3 and another learned potential proposed poses from 240 starts and 48 further moves. DFT took a few steps in 10 trials, and went on to relax 4. The search was for the whole molecule, and didn't look for its reactions, whose products may lie much lower. Starts were put in contact, so a barrier may lie between the gas and a structure here.", "known_errors": "Against 25 measured energies of small molecules on bare MgO, TiO₂ and ZnO, r²SCAN+rVV10 passed our check. It missed them by 0.12 eV on average (20% of their mean), always binding too strongly, and changes between like cases by 0.08 eV (23%). The other methods' errors in the energies were 9% in rev-vdW-DF2, 17% in RPBE-D3, 24% in HSE06-D3 and 19% in ωB97M-V. None of those adsorbates had Si, so this case counts as unchecked. In 76 adsorptions of molecules on silicon and, less often, its oxide and nitride, mostly weak ones, the mean differences from our values corrected to CCSD(T) were 8% (0.05 eV) for r²SCAN+rVV10, 10% for rev-vdW-DF2, 12% for ωB97M-V, 15% for RPBE-D3 and 17% for HSE06-D3. In 70 random cases, two searches that were at least as thorough as this one differed by over 0.05 eV in five (by up to 1.2 eV, or about 50%), and in a sixth only one of them found a minimum with the molecule whole. So a lower structure is missed in a few per cent or more. In 25 cases, 1.3 to 2 times the area moved the energy by 0.02 eV on average (1%), and 0.19 at most. In 27 cases on nine crystalline faces, a slab half as thick again moved it by 0.01 eV on average (1%) and 0.08 at most, but on rutile TiO₂(110) the thickness moved it by up to 0.3 eV (12%).", "notes": ["The crystal's relaxed lattice is up to 2.5% from the measured one (Acta Cryst. B 25, 1420), and the slab's W planes lie 3 to 4% further apart than in that relaxed crystal."], "adsorption_energy_eV": {"r²SCAN+rVV10": -0.96, "rev-vdW-DF2": -0.64, "RPBE-D3": -0.94, "HSE06-D3": -1.02, "ωB97M-V": -1.04}, "agreement": "The 5 functionals agree on the sign. They span 0.40 eV, or 42% of r²SCAN+rVV10's value.", "log10_of_the_desorption_rate_per_s": {"about": "Only an estimate, which takes the binding energy for the barrier. Its prefactor of 1e16 per second is assumed, and could be off by two or three powers of ten. Each 0.1 eV of error in the energy is about another, and r²SCAN+rVV10 mostly binds too strongly, so the true rate is probably higher, and may lie outside the range. A reaction may come first.", "150 °C": {"r²SCAN+rVV10": 5, "range_over_the_functionals": [4, 8]}, "300 °C": {"r²SCAN+rVV10": 8, "range_over_the_functionals": [7, 10]}}, "in_r²SCAN+rVV10": {"geometry": {"about": "A bond here is a distance within 0.4 Å of the sum of two covalent radii, or 0.3 Å with H.", "binding": "Its N is bonded to 1 W of the surface.", "bonds_to_the_surface": {"adsorbate N (which had bonds to 2 C and 1 Si) to surface W (which had bonds to 5 O)": {"ang": [2.62], "bond_index_ICOBI": [0.23]}}, "height_of_its_lowest_N_over_the_outermost_O_ang": 0.48, "its_most_changed_bonds_free_and_adsorbed_ang": {"Si–N": [[1.735, 1.816]], "C–N": [[1.449, 1.488], [1.449, 1.487]], "C–H": [[1.096, 1.085], [1.096, 1.086], [1.102, 1.092], [1.102, 1.093]]}, "angles_free_and_adsorbed_deg": {"at its bonded N": [[111.6, 120.0, 120.1], [106.6, 106.7, 109.6]]}, "largest_move_in_the_slab_but_for_H_ang": {"O": 0.33}, "shortest_distance_to_its_periodic_images_ang": 5.25}, "parts_of_the_energy_eV": {"straining_the_slab": 0.45, "straining_the_adsorbate": 0.38, "between_its_periodic_images_without_the_slab": -0.01, "joining_the_two_in_those_shapes": -1.78}, "rVV10's_term_within_the_whole_eV": -0.66, "bader_charges_e": {"net_on_the_adsorbate's_atoms": 0.15, "at_its_closest_bonds_before_and_after": {"adsorbate N (which had bonds to 2 C and 1 Si)": [-1.51, -1.44], "surface W (which had bonds to 5 O)": [3.13, 3.13]}}, "dipole_of_the_free_adsorbate_debye": 0.21, "shift_of_the_vacuum_level_on_adsorption_eV": -0.8, "other_relaxed_structures": [{"binding": "Its N is near enough to the surface's W for a long or partial bond.", "closest_bonds": ["adsorbate N (which had bonds to 2 C and 1 Si) to surface W (which had bonds to 5 O), 2.74 Å"], "energy_from_the_same_zero_eV": -0.85}, {"binding": "It is split into C4H12NSi (bonded to the surface's O) and CH3O (with O from the slab, with no bond to the surface). Within the adsorbate 1 Si–C bond opened. Within the slab 1 W–O bond opened and 1 W–O bond formed.", "energy_from_the_same_zero_eV": -0.97}], "structure": {"about": "In Å, from the slab's nearest atom, with z along the outward normal.", "cell_ang": [[10.416, 0.0, 0.0], [-0.042, 10.416, 0.0], [0.0, 0.0, 37.0]], "adsorbate": ["Si -3.36 2.13 1.53", "C -5.15 2.55 1.20", "H -5.37 2.71 0.14", "H -5.78 1.73 1.55", "H -5.44 3.46 1.73", "C -2.89 0.34 1.34", "H -3.69 -0.29 1.73", "H -1.98 0.12 1.92", "H -2.70 0.04 0.31", "C -3.00 2.61 3.30", "H -1.96 2.46 3.57", "H -3.60 1.97 3.95", "H -3.27 3.64 3.53", "C -2.57 4.56 0.78", "N -2.30 3.14 0.44", "C -0.90 2.80 0.80", "H -3.64 4.72 0.89", "H -2.21 5.24 0.01", "H -2.08 4.83 1.72", "H -0.80 1.74 1.00", "H -0.58 3.36 1.68", "H -0.21 3.04 -0.01"], "nearest_atoms_of_the_slab": ["O 0.00 0.00 0.00", "O -5.52 5.57 -0.04", "O 0.28 5.36 0.04", "O -1.38 6.68 -1.75", "O -1.10 4.09 -2.05", "O -5.31 -0.24 -0.15", "O -3.93 1.67 -1.63", "O -3.76 4.30 -1.78", "O 1.27 1.79 -1.71", "W -2.54 2.93 -2.16", "O -6.60 1.41 -1.88", "O -1.36 1.43 -1.92", "O -3.58 -0.92 -2.18", "O -6.33 4.01 -2.17", "W 0.19 5.52 -1.64", "O -3.95 6.98 -1.77", "O 1.54 4.31 -2.16", "W -5.19 5.56 -1.70", "W -5.08 0.21 -1.76", "W 0.10 0.28 -1.66", "O -1.00 -1.21 -2.25", "W -7.70 2.81 -2.42", "W -2.44 -2.39 -2.43"]}}, "orbital_levels_from_the_vacuum_eV": {"about": "A thin slab's edges differ from a thick crystal's, and may be those of either face. An empty level within 1.2 eV of the vacuum is left out.", "r²SCAN+rVV10": {"clean_slab_over_the_whole_zone": {"highest_filled": -8.24, "lowest_empty": -6.9}, "free_adsorbate": {"highest_filled": -4.97}, "clean_slab_on_the_mesh": {"highest_filled": -8.37, "lowest_empty": -6.31}, "with_the_adsorbate_on_the_mesh": {"highest_filled": -6.69, "lowest_empty": -5.51, "shares_of_those_on_the_adsorbate": [0.87, 0.0]}}, "HSE06": {"clean_slab_over_the_whole_zone": {"highest_filled": -8.99, "lowest_empty": -6.78}, "free_adsorbate": {"highest_filled": -5.67}, "clean_slab_on_the_mesh": {"highest_filled": -9.12, "lowest_empty": -6.17}, "with_the_adsorbate_on_the_mesh": {"highest_filled": -7.34, "lowest_empty": -5.39, "shares_of_those_on_the_adsorbate": [0.88, 0.0]}}}, "runs_below": "They are those on the slab with its adsorbate, and any that ran out of memory. The references' had like inputs, and are left out with their warnings. The first steps were stopped after six on purpose, which the DFT code can call a failure.", "run_times": ["relaxations with a learned potential, and not DFT (150 atoms): 24 s on one shared H100.", "search for poses with the learned potential PET-MAD-S 1.6.0 and D3 (150 atoms): 1,986 s on 16 vCPUs (AMD EPYC).", "r²SCAN+rVV10 first steps from several poses in the DFT code, 3 runs (150 atoms): 939 to 1,926 s each on 8 vCPUs (AMD EPYC).", "r²SCAN+rVV10 relaxation, 4 runs (150 atoms): 272 to 2,070 s each on 8 vCPUs (AMD EPYC, Intel Xeon).", "r²SCAN+rVV10 single point, 4 runs (150 atoms): 436 to 2,655 s each on 16 vCPUs (AMD EPYC, Intel Xeon).", "r²SCAN+rVV10 relaxation (150 atoms): 911 s on 16 vCPUs (AMD EPYC).", "rev-vdW-DF2 and RPBE single points (150 atoms): 440 s on 8 vCPUs (Intel Xeon).", "HSE06 single point (150 atoms): 1,068 s on 16 vCPUs (AMD EPYC).", "run in the DFT code that needed more memory: 3,560 s on 16 vCPUs (Intel Xeon).", "ωB97M-V single point (150 atoms): 4,260 s on 32 vCPUs (Intel Xeon)."]}